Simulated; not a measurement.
{"formula": "K3Ac2NpS6", "space_group": "C2/m", "property": "Bader charges", "method": {"name": "r²SCAN+rVV10, with Bader's analysis of the density", "program": "our DFT code", "known_error": "In our tests on over 100 crystals, our DFT code's and VASP's mean charges of an element differed by 0.01 e in the median, and by about 0.3 e at most, in perchlorates, where our DFT code's match a calculation with all the electrons."}, "notes": ["A Bader charge is not an oxidation state: in a salt it's usually smaller, and in an alloy it also counts how the atoms share the space.", "Our own script averages the atoms' charges, and gives any maximum of the density on a bond between two like atoms of a non-metal or metalloid to those atoms.", "The values leave out spin–orbit coupling.", "The remaining notes are on the crystal's structure and ground state.", "A partly filled 5f shell has several states in r²SCAN, and a calculation can end in one that is up to 0.1 eV per atom above the lowest, with another gap and another ranking of the magnetic orders.", "The ground state's moments on neptunium are the spins alone, without the orbital moments that spin–orbit coupling brings. The real moments on neptunium, and their order, may be quite different, or they may vanish.", "r²SCAN puts the filled 5f levels of neptunium too high and the empty ones too low, so the real gap may be much wider than r²SCAN's.", "With spin–orbit coupling a gap in r²SCAN+rVV10 is usually too narrow, so it needn't be nearer the real one than the gap without.", "r²SCAN+rVV10 can choose the wrong magnetic order, or give one to a crystal that really has none."], "values": {"mean_charges_e": {"K": 0.81, "Ac": 2.05, "Np": 1.91, "S": -1.4}, "mean_basin_volumes_Å3": {"K": 21.6, "Ac": 25.0, "Np": 21.8, "S": 36.2}}, "structure": {"cell": {"a": 7.495, "b": 12.983, "c": 7.69, "beta": 108.99}, "sites": [["K", "2a", 0, 0, 0], ["K", "4g", 0, 0.333, 0], ["Ac", "4h", 0, 0.1666, 0.5], ["Np", "2d", 0, 0.5, 0.5], ["S", "4i", 0.2512, 0, 0.7138], ["S", "8j", 0.2318, 0.3398, 0.7149]], "relaxed_in": "r²SCAN+rVV10", "starting_structure": "a calculated one from the Alexandria database"}, "ground_state": {"method": "r²SCAN+rVV10", "program": "our DFT code", "energy_above_hull_meV_per_atom": 6, "magnetic_order": "antiferromagnetic"}, "notes_on_the_results": {"notes": ["The remaining notes are on the crystal's structure and ground state.", "The spins lie 7.5 Å or more apart and hardly couple, so they would be paramagnetic at all but the lowest temperatures."]}, "run_times": {"this_property": ["Our DFT code, r²SCAN+rVV10 single point with Bader charges (24 atoms, 72 k-points, spin-polarised): 15 min on 16 vCPUs (AMD EPYC)."]}}